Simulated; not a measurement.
{"step": "Ti(NH3)CpCl3* → Ti(NH3)CpCl2* + Cl*", "abbreviations": {"Cp": "cyclopentadienyl, C5H5"}, "face": "TiN(100)", "about": "Part of a network of reactions for the thermal atomic layer deposition of TiN on itself. The slab was cut from the crystal at rev-vdW-DF2's lattice (a = 4.230 Å), and is 6.4 Å thick, with its lowest 50% of atoms held and N and Ti outermost. In rev-vdW-DF2 it had the lowest surface energy of 6 endings with the film's own formula, of 6 low-index faces that aren't polar, each in its smallest cell. In rev-vdW-DF2's tests of this slab with Cl, CO and an adatom, a finer k-mesh than the energies' moved an energy of adsorption by up to 0.03 eV (1.4%), a wider cell (where the site was the same) by 0.010 eV (0.5%), and more held layers by 0.12 eV (6.2%), where the percentages are of those energies' mean size. Its low work function can bring the program's warning of density in the vacuum, but 7.5 Å more vacuum moved the energies of NH₃, NH₂ and Br by under 0.001 eV (0.1% of their binding). Vibrations are taken on a rigid slab, so by the reduced mass the stretch of a bond to one of its N, other than H's, can be a quarter or more too low.", "method": "Plane-wave PAW DFT in our DFT code. rev-vdW-DF2 made the structures and vibrations, from starts that learned potentials proposed, and r²SCAN+rVV10, optB88-vdW and RPBE are single points on those structures. optB88-vdW is close kin to rev-vdW-DF2, so their agreement shows little, and RPBE has no dispersion, so it binds large fragments too weakly. A star marks what is adsorbed. Each fragment is alone in its cell on a clean face, where a film that grows is crowded and rough. Energies are electronic, with no zero-point energy unless they say so. The slab is Ti60N60, with its lowest 60 atoms held, in a cell of 1.34 nm² by 25 Å, with a dipole correction. Its k-mesh is 2×2 shifted for structures and 2×2 shifted for energies, which are extrapolated from a Gaussian smearing of 0.2 eV. Each energy had a search for lower electronic states. rev-vdW-DF2's also tested for a magnet, and the other methods have spin only where it found one. Wavenumbers are with the slab held still, so by the reduced mass the stretch of a bond to one of its atoms is too low, by up to about half where that atom is much the lighter. Reactants and products are each at their lowest found, and apart, from runs that aren't among those timed here. Atoms count as bonded within 1.22 times the sum of their covalent radii plus 0.1 Å, and hollows of different stacking aren't told apart.", "search": "The learned potential PET-MAD began 18 scans and 40 guesses with the bonds half made, and refined the lowest, which it also tried at 24 other places. Another learned potential climbed from 32 copies of the lowest tops. DFT tried 1 of the lowest paths, and a lower one may exist. Moves between sites and conformers are taken to be faster than the step. One calculator jumped between all these structures, which is the likely cause of any warning on its trajectory's energy.", "known_errors": ["Against 15 barriers of small molecules on Ru, Rh, Ir and NiAl, derived from measurements (three are those of functionals that match molecular beams, one of them RPBE), the mean absolute error was 0.41 eV (46% of the mean size) in rev-vdW-DF2, 0.50 (55%) in r²SCAN+rVV10, 0.35 (39%) in optB88-vdW and 0.16 (18%) in RPBE. On average rev-vdW-DF2 put the 7 from the gas 0.56 eV (77%) too low, the 5 splittings on the surface 0.29 eV (31%) too low and the 3 recombinations 0.28 eV (22%) too high. In rev-vdW-DF2, 29 differences between them of over 0.2 eV (0.87 on average) were 58% off, and 86% had the right sign. So rev-vdW-DF2 missed our pass mark (0.2 eV and 25%, with differences under 50% off and 85% right in sign). RPBE met it. Trends between faces are barely tested. No measured case had a halogen, a precursor or a large ligand, or was on Mo or a silicide.", "In all 26 whole reactions that were checked against tabulated enthalpies (of metal halides, carbonyls and RuO₄), all four methods put the way from the gaseous precursor to the film too far uphill, by a mean 1.6 to 1.9 eV a molecule (47% to 57% of the mean size). Their spread doesn't show this error, and how it's shared among the steps is unknown.", "A random 162 steps were searched again on PET-MAD alone, about three times as hard and from another seed. In rev-vdW-DF2 its top was over 0.1 eV lower (about 14% of a typical barrier) in 24, and that much higher in 11. Only 10 of the lower ones were converged saddles that lead to the products, and those were at most 0.5 eV lower.", "As a test of the program alone, VASP made r²SCAN+rVV10 single points on the same structures for 1099 steps of smaller fragments without spin. Its barriers differed from our DFT code's by a mean 0.004 eV (0.6% of their mean size), and by at most 0.03."], "outcome": "The top is a saddle that was converged on DFT's forces, with a negative curvature along its mode. DFT relaxations from its two sides gave the structures before and after it. Those could stop at 0.05 eV/Å, so either may be a shelf and no true minimum.", "top_above_the_reactants_eV": {"r²SCAN+rVV10": 0.55, "optB88-vdW": 0.54, "RPBE": 0.34}, "reaction_energy_eV": {"r²SCAN+rVV10": 0.25, "optB88-vdW": 0.05, "RPBE": 0.48, "signs": "too near zero to tell"}, "rates": {"about": "By transition-state theory, at kT/h over the highest in free energy of the top and the two sides, with no tunnelling, diffusion or count of equivalent paths. Where two fragments meet, a constant is per site, and is to be multiplied by both coverages. The adsorbate's atoms vibrate harmonically on a rigid slab, with imaginary modes and those under 50 cm⁻¹ raised to that, which understates the entropy of what is loosely bound.", "°C": [200, 300, 400], "forward": {"rev-vdW-DF2_zero_point_change_to_the_top_eV": -0.03, "rev-vdW-DF2_prefactor_over_the_top_at_300_°C_per_s": "1.3e+13", "log10_rate_constant_per_s": {"rev-vdW-DF2": [7.4, 8.4, 9.1], "r²SCAN+rVV10": [7.5, 8.5, 9.2], "optB88-vdW": [7.7, 8.7, 9.3], "RPBE": [8.0, 9.0, 9.7], "range": [0.6, 0.6, 0.6], "range_without_RPBE": [0.3, 0.3, 0.2]}}, "backward": {"rev-vdW-DF2_zero_point_change_to_the_top_eV": -0.02, "rev-vdW-DF2_prefactor_over_the_top_at_300_°C_per_s": "1.2e+13", "log10_rate_constant_per_s": {"rev-vdW-DF2": [7.4, 8.4, 9.1], "r²SCAN+rVV10": [10.0, 10.6, 11.0], "optB88-vdW": [8.1, 9.0, 9.6], "RPBE": [13.0, 13.1, 13.1], "range": [5.6, 4.7, 4.0], "range_without_RPBE": [2.6, 2.2, 1.9]}}}, "in_rev-vdW-DF2": {"apart": {"Ti(NH3)CpCl3*": "Cl to 1 Ti (×3)", "Ti(NH3)CpCl2*": "Ti to 1 N and 4 Ti; Cl to 1 Ti (×2)", "Cl*": "Cl to 1 Ti"}, "along_the_path": {"before": {"eV_against_the_top_on_the_structures_mesh": -0.16, "parting_Ti1–Cl14_Å": 2.59, "bonded": "Cl to 1 Ti (×3)"}, "top": {"eV_against_the_top_on_the_structures_mesh": 0.0, "parting_Ti1–Cl14_Å": 3.5, "bonded": "Cl to 1 Ti (×3)"}, "after": {"eV_against_the_top_on_the_structures_mesh": -0.11, "parting_Ti1–Cl14_Å": 4.5, "bonded": "Cl to 1 Ti (×3)"}}, "at_the_top": {"bonds_to_the_slab_Å": {"Cl12–Ti(s)": [2.64], "Cl13–Ti(s)": [2.56], "Cl14–Ti(s)": [2.48]}, "own_bonds_Å": {"Ti1–C2": 2.33, "Ti1–C4": 2.31, "C2–C4": 1.43, "Ti1–C6": 2.33, "C4–C6": 1.42, "Ti1–C8": 2.38, "C6–C8": 1.42, "Ti1–C10": 2.38, "C2–C10": 1.42, "C8–C10": 1.41, "Ti1–Cl12": 2.48, "Ti1–Cl13": 2.41, "Ti1–N15": 2.22}, "bader_charge_e": -0.95, "bader_charges_e": {"Ti1": 1.6, "C2": -0.16, "C4": -0.16, "C6": -0.14, "C8": -0.12, "C10": -0.13, "Cl12": -0.71, "Cl13": -0.7, "Cl14": -0.73, "N15": -1.14}, "work_function_eV": {"clean": 3.18, "with_it": 3.54}, "d_band_centre_of_the_bonded_atoms_when_clean_eV": 0.79, "moment_of_the_cell_μB": 1.36, "largest_move_of_a_slab_atom_Å": 0.17, "wavenumbers_cm-1": "55i 45 50 52 70 71 72 84 101 122 170 185 195 197 205 219 245 250 289 305 348 400 568 591 598 670 778 791 800 822 828 868 895 1003 1010 1052 1057 1122 1144 1251 1354 1363 1423 1430 1567 1586 3122 3132 3141 3147 3158 3193 3277 3426", "structure_Å": "Ti1 0.00 0.00 3.52; C2 0.21 1.05 5.58; H3 0.40 2.12 5.63; C4 -1.07 0.42 5.52; H5 -2.04 0.92 5.51; C6 -0.86 -0.98 5.46; H7 -1.63 -1.74 5.35; C8 0.54 -1.21 5.50; H9 1.03 -2.18 5.41; C10 1.20 0.04 5.57; H11 2.28 0.20 5.56; Cl12 2.08 0.97 2.58; Cl13 0.04 -2.19 2.50; Cl14 -3.34 -0.16 2.49; N15 -0.91 1.91 2.83; H16 -0.97 2.57 3.61; H17 -0.34 2.34 2.08; H18 -1.86 1.72 2.49; Ti(s) 2.20 1.29 -0.04; Ti(s) 0.04 -2.31 -0.06; Ti(s) -3.58 -0.14 0.02"}}, "notes": ["Whatever has over nine atoms other than H is in a wider cell than the rest. Each energy is taken against its own cell's clean slab.", "In RPBE the top lies below the reactants or the products, so the barrier is only the rise to the higher of those."], "run_times": ["a search for a fragment's poses with the learned potential PET-MAD (138 atoms): 1,466 s on 16 vCPUs (Intel Xeon).", "a search for a step's saddles with the learned potential PET-MAD (138 atoms): 913 s on 16 vCPUs (Intel Xeon).", "rev-vdW-DF2 search for a saddle and its ends in our DFT code, with the learned potential PET-MAD choosing the steps (138 atoms): 2,005 s on 16 vCPUs (Intel Xeon).", "rev-vdW-DF2 relaxation of a slab in our DFT code (120 atoms): 53 s on 16 vCPUs (AMD EPYC).", "rev-vdW-DF2 single point on a slab in our DFT code, with a search for lower electronic states, 3 runs (120 to 138 atoms): 85 to 949 s each on 16 vCPUs (AMD EPYC, Intel Xeon).", "r²SCAN+rVV10 single point on a slab in our DFT code, with a search for lower electronic states, 2 runs (120 to 138 atoms): 297 to 922 s each on 16 vCPUs (Intel Xeon).", "optB88-vdW single point on a slab in our DFT code, with a search for lower electronic states, 2 runs (120 to 138 atoms): 63 to 359 s each on 16 vCPUs (AMD EPYC).", "RPBE single point on a slab in our DFT code, with a search for lower electronic states, 2 runs (120 to 138 atoms): 45 to 546 s each on 16 vCPUs (Intel Xeon).", "searches for saddles and their ends with a learned potential, and not DFT (138 atoms): 27 s on one shared H100.", "rev-vdW-DF2 force constants of an adsorbate by finite differences in our DFT code, 3 runs (138 atoms): 1,755 to 5,149 s each on 16 vCPUs (AMD EPYC, Intel Xeon)."]}